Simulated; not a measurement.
{"formula": "Pd9PtBi2", "space_group": "P4/mmm", "property": "electric field gradients and quadrupole couplings", "method": {"name": "r²SCAN", "program": "our DFT code", "known_error": "These runs use's own PAW data, which differ from the ground state's."}, "notes": ["Spin–orbit coupling is left out, which can move the gradients at and beside Pt and Bi. In our tests it moved some heavy elements' by next to nothing, and Bi's in Bi₂Se₃ by over half.", "We haven't compared a gradient at Pt with measurement, so the known error doesn't cover it."], "caution": "Some of these results are doubtful; see the notes after them.", "structure": {"cell": {"a": 4.043, "c": 12.069}, "sites": [["Pd", "1a", 0, 0, 0], ["Pd", "2e", 0, 0.5, 0.5], ["Pd", "2g", 0, 0, 0.3328], ["Pd", "4i", 0, 0.5, 0.1587], ["Pt", "1c", 0.5, 0.5, 0], ["Bi", "2h", 0.5, 0.5, 0.322]], "relaxed_in": "r²SCAN", "starting_structure": "a calculated one from the Alexandria database"}, "values": {"sites": {"Pd1": {"Vzz_1e21_V_per_m2": -1.72, "asymmetry": 0.0, "isotope": "105Pd", "quadrupole_coupling_size_MHz": 27.4, "highest_NQR_line_MHz": 8.22}, "Pd2": {"Vzz_1e21_V_per_m2": -7.85, "asymmetry": 0.24, "isotope": "105Pd", "quadrupole_coupling_size_MHz": 125, "highest_NQR_line_MHz": 37.1}, "Pd3": {"Vzz_1e21_V_per_m2": -8.87, "asymmetry": 0.0, "isotope": "105Pd", "quadrupole_coupling_size_MHz": 142, "highest_NQR_line_MHz": 42.5}, "Pd4": {"Vzz_1e21_V_per_m2": -3.98, "asymmetry": 0.39, "isotope": "105Pd", "quadrupole_coupling_size_MHz": 63.5, "highest_NQR_line_MHz": 18.5}, "Pt": {"Vzz_1e21_V_per_m2": -11.2, "asymmetry": 0.0}, "Bi": {"Vzz_1e21_V_per_m2": -6.46, "asymmetry": 0.0, "Vzz_axis": "along c", "isotope": "209Bi", "quadrupole_coupling_size_MHz": 65.9, "highest_NQR_line_MHz": 11.0}}}, "ground_state": {"method": "r²SCAN", "program": "our DFT code", "energy_above_hull_meV_per_atom": 22, "magnetic_order": "none"}, "notes_on_the_results": {"notes": ["The gradients are for atoms at rest. Vzz is the tensor's principal value of largest size. A coupling is the size of eQVzz/h, for the isotope's tabulated quadrupole moment Q (Stone, IAEA, INDC(NDS)-0833, 2021, and for Bi arXiv:2503.19488). A site's number counts its element's sites in the structure's order.", "By Löwdin's projections in our DFT code, Bi's p orbital along the axis of Vzz holds 1.02 electrons, and the two across it 0.99 each on average. These counts move charge from anions to cations, so they compare only between sites with like neighbours, and to about 0.03 electron. In our tests an imbalance of under 0.2 electron followed the gradient poorly.", "The gradient at Pd1, Pd2, Pd3, Pd4 and Pt is what is left of large parts that cancel. In our repeats of gradients over 0.3 × 10²¹ V/m² that passed our other checks, our DFT code's and VASP's sizes differed by over a quarter at 3 of 36 sites of Pd.", "At Pd1, Pd2, Pd3, Pd4 and Pt, a coarser mesh of k-points may change the gradient by up to a quarter, or by 0.04 × 10²¹ V/m² where it is small."]}, "run_times": {"this_property": ["Our DFT code, r²SCAN single point with electric field gradients (12 atoms, 968 k-points): 46 s on 4 vCPUs (Intel Xeon).", "Our DFT code, r²SCAN single point with electric field gradients on a coarser k-mesh as a check (12 atoms, 432 k-points): 31 s on 4 vCPUs (Intel Xeon).", "Our DFT code, r²SCAN single point (12 atoms, 432 k-points): 41 s on 4 vCPUs (AMD EPYC).", "Together these used 7.9 vCPU-minutes."]}}